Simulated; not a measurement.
{"material": "amorphous SiO₂/largely crystalline HfO₂ with an oxide layer of 75% Ge and 25% Ti", "family": "dipole layers between amorphous silica and largely crystalline hafnia", "design": {"dopant": "Ge", "codopant": "Ti", "share": 25}, "added_cations_1e14_per_cm2": {"Ge": 5.44, "Ti": 1.81}, "method": "Learned potentials made this structure. NEP89 quenched the two films, and PET-MAD relaxed them, and then, with every mass set to 25 u, melted the middle of the stack at 5000 K, held it at 3200 K for 4.5 ps, cooled it to 1400 K in 9 ps and then to 100 K, and relaxed it. r²SCAN at 500 eV (PAW, Γ point, dipole correction) then relaxed it for up to 12 steps, towards 0.12 eV/Å. Atoms tagged 0 stayed where the potentials put them, and those tagged 2 moved as one body. The undoped stacks' and crystalline oxides' values were calculated beforehand in the DFT code, with the same PAW files. A threshold shift is the vacuum step of a blank, which is the same stack with a layer of HfO₂, less this stack's.", "check_against_measurements": "This method missed its check: for six elements, differences between mean shifts were 0.32 V off, where 0.25 was allowed and predicting no change gives 0.44. That supports a large change's direction, and not its size. The other quantities are unchecked. No measured shift was compared for Ge. Measured with Ti alone, in other stacks: about +0.25 V for 1 nm of its oxide (Maeng et al., Applied Physics Letters 96, 082905, 2010).", "limits": "There is no silicon channel, gate metal or fixed charge, and the layer was put at the interface by hand. The potentials have no explicit long-range electrostatics. PET-MAD's energies favour large dipoles more than r²SCAN's do, so it probably exaggerates differences between layers. The slab's free faces can set its gap. The melt's height is fixed by an assumed volume for each oxide, which the added thickness mostly repeats.", "note": "This is one small glass. Its step scatters from glass to glass by 0.6 to 1.2 V, depending on the layer, so only the mean of many is a prediction. A state's shares are as the DFT code divides it among the atoms, and another division would give other shares.", "zero_of_the_shifts": "The blank only adds HfO₂ to HfO₂, which should shift nothing, yet its vacuum step lies 0.26 ± 0.05 V from that of the stack with no layer, for an unknown cause. So the zero of these shifts is unsure by about that much, and those from the blank were mostly more negative than the measured ones. This layer's mean shift is negative from the blank and positive from the stack with no layer, so the calculation doesn't show which way it moves a threshold.", "threshold_shift_of_all_cells_V": {"mean": -0.03, "standard_error": 0.064, "cells": 124, "mean_from_the_stack_with_no_layer": 0.237}, "r2SCAN": {"vacuum_step_hafnia_less_silica_eV": -1.329, "slab_gap_eV": 3.54, "highest_filled_state_shares": {"Si": 0.0, "O": 0.95, "Hf": 0.05, "Ge": 0.0, "Ti": 0.0}, "lowest_empty_state_shares": {"Si": 0.0, "O": 0.21, "Hf": 0.04, "Ge": 0.02, "Ti": 0.72}, "threshold_shift_V": -0.063, "largest_force_left_eV_per_angstrom": 0.099, "dopants": {"Ge": {"effective_coordination_number": 4.01, "oxygen_bond_angstrom": 1.758, "share_of_its_oxygens_on_Si": 0.16, "share_of_its_oxygens_on_Hf": 0.37}, "Ti": {"effective_coordination_number": 4.78, "oxygen_bond_angstrom": 1.872, "share_of_its_oxygens_on_Si": 0.1, "share_of_its_oxygens_on_Hf": 0.5}}, "Si_O_Si_bridges": 46, "oxygens_on_one_Si": 4, "O_O_bonds": 0}, "structure_from_the_learned_potentials": {"cell_angstrom": [10.5, 10.5, 29.0], "elements": "Si O O O O O O O O O Si Si O Si O O O O O Si O O Si Si Si O O Si O O O O O Si Si Si Si O O O Si O Si O O Si O Si O O O O O O O Si Si O O Si O Si Si O O Si O O O O O Si Hf Hf O Hf Hf O O O Hf O Hf O O O O O O O O O O O Hf Hf O O O O O O O O O O O Hf O O O Hf O Hf Hf O Hf O O Hf O Hf Hf O O Hf O O Hf O O Hf Hf O Hf O O O Hf O Hf O O Hf O O O O Ge O O O Ti O O O Ge Ge Ge O O O O O Ti Ge O Ge", "tags": "010010000000111110100001100110100011110101010110101010110010011000011110111212122212222222211122112221121221121212111212122211122111212111121221111111111111111111111111", "positions_angstrom": [[1.001, 0.464, 6.211], [0.834, 9.028, 9.831], [0.733, 9.462, 5.585], [10.414, 1.648, 5.87], [5.455, 8.761, 12.011], [9.079, 9.995, 8.549], [3.467, 5.588, 7.424], [7.79, 6.24, 5.223], [2.524, 7.428, 5.598], [0.857, 7.606, 7.536], [3.625, 1.691, 6.675], [9.263, 5.832, 5.806], [7.057, 1.536, 12.255], [4.325, 9.945, 11.774], [5.252, 1.974, 10.017], [5.838, 3.783, 11.667], [6.76, 6.432, 11.687], [1.061, 4.887, 7.773], [0.216, 0.812, 10.387], [0.24, 6.236, 8.166], [2.949, 3.075, 7.162], [9.174, 3.035, 7.903], [0.988, 7.881, 5.934], [7.036, 4.868, 11.276], [2.494, 6.519, 12.061], [4.939, 6.402, 5.275], [7.831, 2.153, 5.845], [9.304, 3.283, 11.327], [0.176, 6.531, 9.745], [4.55, 7.909, 7.355], [2.664, 4.064, 9.613], [6.599, 3.22, 7.903], [0.977, 0.293, 7.817], [2.572, 4.368, 8.036], [5.686, 2.125, 11.579], [0.116, 10.302, 9.119], [1.146, 7.616, 10.467], [7.472, 8.887, 10.381], [10.41, 6.859, 5.214], [8.397, 2.002, 14.934], [3.802, 6.824, 6.39], [8.386, 2.527, 10.186], [9.294, 2.764, 6.279], [7.472, 4.776, 9.682], [5.089, 1.95, 6.007], [6.326, 7.849, 10.972], [6.627, 4.342, 16.329], [7.906, 3.385, 8.88], [0.125, 3.962, 10.613], [3.947, 0.714, 7.908], [6.555, 10.151, 14.774], [9.305, 6.053, 7.43], [1.09, 0.509, 13.125], [6.349, 5.993, 7.385], [2.708, 7.044, 10.494], [1.727, 3.855, 10.922], [7.565, 9.588, 8.879], [6.233, 4.165, 5.448], [1.063, 7.42, 12.125], [6.339, 5.727, 5.778], [6.504, 0.295, 8.653], [4.976, 0.626, 9.149], [0.71, 1.381, 11.847], [2.498, 0.951, 5.763], [7.126, 8.416, 7.86], [6.422, 2.822, 6.316], [9.533, 4.225, 5.554], [8.382, 4.383, 12.075], [5.558, 7.284, 9.658], [2.439, 9.024, 15.148], [4.296, 10.039, 10.139], [5.906, 7.376, 8.09], [1.907, 2.816, 19.686], [8.911, 2.779, 19.666], [5.101, 4.129, 18.37], [8.813, 7.069, 23.358], [5.05, 8.345, 19.459], [1.81, 8.323, 21.773], [3.546, 9.499, 20.164], [1.813, 0.348, 21.968], [3.562, 9.735, 22.257], [5.312, 8.323, 21.775], [6.993, 5.109, 18.133], [0.066, 5.919, 23.781], [3.562, 3.112, 23.728], [8.813, 5.596, 21.972], [0.062, 8.359, 23.73], [5.311, 3.072, 21.772], [7.058, 3.111, 23.728], [7.062, 8.361, 23.733], [3.564, 0.672, 23.782], [3.287, 4.365, 20.149], [3.514, 1.761, 19.673], [5.78, 1.396, 17.997], [3.563, 4.484, 22.257], [0.062, 9.734, 22.26], [8.967, 9.43, 18.253], [4.777, 4.879, 14.333], [0.063, 3.111, 23.726], [7.062, 0.672, 23.786], [1.813, 3.074, 21.772], [6.213, 9.156, 17.506], [0.149, 1.644, 19.887], [3.563, 5.921, 23.784], [0.037, 4.257, 20.054], [8.812, 8.323, 21.775], [5.314, 0.348, 21.968], [0.157, 0.137, 18.421], [8.604, 6.439, 18.5], [5.311, 5.598, 21.969], [5.631, 7.473, 15.173], [7.062, 9.734, 22.262], [10.467, 8.862, 13.983], [1.814, 7.068, 23.355], [5.329, 2.531, 19.563], [8.844, 1.437, 18.017], [7.232, 0.199, 18.504], [8.812, 0.347, 21.973], [6.992, 9.219, 20.02], [5.313, 1.819, 23.356], [3.624, 6.931, 20.151], [8.812, 1.819, 23.357], [5.312, 7.069, 23.358], [7.061, 5.922, 23.782], [9.264, 3.898, 17.757], [9.709, 2.232, 16.286], [7.244, 1.543, 20.062], [0.063, 0.672, 23.782], [1.814, 1.821, 23.355], [1.939, 4.21, 17.992], [0.351, 7.681, 16.479], [1.969, 8.162, 19.695], [7.061, 4.485, 22.257], [1.602, 9.348, 18.038], [0.064, 4.484, 22.256], [0.769, 3.223, 15.499], [7.276, 4.143, 19.892], [3.487, 6.939, 13.23], [8.958, 8.098, 19.708], [1.815, 5.599, 21.965], [0.024, 5.553, 18.509], [3.558, 8.362, 23.727], [8.812, 3.073, 21.773], [3.685, 5.66, 18.608], [2.201, 4.934, 12.042], [3.16, 6.353, 16.074], [1.965, 2.371, 11.516], [1.79, 6.596, 18.257], [2.079, 3.07, 16.616], [5.727, 6.54, 18.665], [3.731, 3.009, 16.189], [9.923, 2.232, 12.374], [6.986, 1.266, 14.071], [4.657, 0.98, 12.287], [8.271, 8.253, 15.718], [3.713, 8.071, 17.92], [5.236, 3.681, 15.508], [4.273, 6.485, 14.728], [6.59, 8.765, 15.822], [0.111, 9.453, 20.152], [1.32, 1.793, 17.644], [10.196, 0.109, 16.246], [2.938, 9.408, 12.396], [0.112, 6.968, 19.953], [2.254, 8.007, 16.691], [1.624, 9.417, 13.613], [5.67, 2.324, 14.546], [9.895, 8.904, 15.64]]}, "structure_after_r2SCAN": {"cell_angstrom": [10.5, 10.5, 29.0], "elements": "Si O O O O O O O O O Si Si O Si O O O O O Si O O Si Si Si O O Si O O O O O Si Si Si Si O O O Si O Si O O Si O Si O O O O O O O Si Si O O Si O Si Si O O Si O O O O O Si Hf Hf O Hf Hf O O O Hf O Hf O O O O O O O O O O O Hf Hf O O O O O O O O O O O Hf O O O Hf O Hf Hf O Hf O O Hf O Hf Hf O O Hf O O Hf O O Hf Hf O Hf O O O Hf O Hf O O Hf O O O O Ge O O O Ti O O O Ge Ge Ge O O O O O Ti Ge O Ge", "tags": "010010000000111110100001100110100011110101010110101010110010011000011110111212122212222222211122112221121221121212111212122211122111212111121221111111111111111111111111", "positions_angstrom": [[1.001, 0.464, 6.211], [0.846, 9.049, 9.832], [0.733, 9.462, 5.585], [10.414, 1.648, 5.87], [5.491, 8.75, 12.002], [9.079, 9.995, 8.549], [3.467, 5.588, 7.424], [7.79, 6.24, 5.223], [2.524, 7.428, 5.598], [0.857, 7.606, 7.536], [3.625, 1.691, 6.675], [9.263, 5.832, 5.806], [7.073, 1.481, 12.13], [4.35, 9.915, 11.74], [5.212, 1.982, 9.989], [5.851, 3.759, 11.648], [6.788, 6.416, 11.683], [1.061, 4.887, 7.773], [0.201, 0.849, 10.325], [0.24, 6.236, 8.166], [2.949, 3.075, 7.162], [9.174, 3.035, 7.903], [0.988, 7.881, 5.934], [7.05, 4.85, 11.279], [2.56, 6.494, 12.004], [4.939, 6.402, 5.275], [7.831, 2.153, 5.845], [9.308, 3.259, 11.315], [0.18, 6.547, 9.75], [4.55, 7.909, 7.355], [2.66, 4.051, 9.613], [6.599, 3.22, 7.903], [0.977, 0.293, 7.817], [2.572, 4.368, 8.036], [5.678, 2.103, 11.543], [0.108, 10.307, 9.102], [1.179, 7.632, 10.43], [7.496, 8.872, 10.371], [10.41, 6.859, 5.214], [8.434, 2.056, 14.792], [3.802, 6.824, 6.39], [8.386, 2.517, 10.171], [9.294, 2.764, 6.279], [7.487, 4.774, 9.684], [5.089, 1.95, 6.007], [6.358, 7.835, 10.97], [6.741, 4.276, 16.164], [7.906, 3.385, 8.88], [0.123, 3.951, 10.606], [3.947, 0.714, 7.908], [6.711, 10.113, 14.672], [9.305, 6.053, 7.43], [1.039, 0.346, 12.984], [6.349, 5.993, 7.385], [2.711, 7.006, 10.432], [1.721, 3.83, 10.919], [7.565, 9.588, 8.879], [6.233, 4.165, 5.448], [1.16, 7.487, 12.121], [6.339, 5.727, 5.778], [6.504, 0.295, 8.653], [4.978, 0.619, 9.138], [0.702, 1.344, 11.803], [2.498, 0.951, 5.763], [7.126, 8.416, 7.86], [6.422, 2.822, 6.316], [9.533, 4.225, 5.554], [8.389, 4.352, 12.077], [5.574, 7.273, 9.661], [2.393, 8.846, 14.94], [4.34, 10.001, 10.106], [5.906, 7.376, 8.09], [1.981, 2.876, 19.48], [9.014, 2.843, 19.466], [5.209, 4.154, 18.186], [8.904, 7.122, 23.15], [5.139, 8.398, 19.212], [1.9, 8.376, 21.566], [3.636, 9.545, 19.948], [1.903, 0.401, 21.76], [3.653, 9.788, 22.05], [5.403, 8.376, 21.568], [7.091, 5.141, 17.933], [0.156, 5.972, 23.574], [3.653, 3.165, 23.521], [8.903, 5.649, 21.764], [0.153, 8.412, 23.522], [5.401, 3.126, 21.564], [7.149, 3.164, 23.52], [7.152, 8.414, 23.525], [3.654, 0.725, 23.574], [3.359, 4.418, 19.935], [3.589, 1.821, 19.486], [5.856, 1.433, 17.812], [3.653, 4.537, 22.049], [0.153, 9.787, 22.052], [9.046, 9.467, 18.054], [4.903, 4.832, 14.205], [0.154, 3.164, 23.519], [7.152, 0.725, 23.579], [1.903, 3.127, 21.564], [6.274, 9.195, 17.362], [0.232, 1.706, 19.693], [3.654, 5.974, 23.577], [0.119, 4.333, 19.837], [8.902, 8.376, 21.568], [5.405, 0.401, 21.76], [0.245, 0.173, 18.222], [8.66, 6.478, 18.356], [5.402, 5.651, 21.761], [5.698, 7.462, 15.029], [7.152, 9.787, 22.054], [10.39, 8.744, 13.9], [1.904, 7.121, 23.148], [5.412, 2.565, 19.38], [8.939, 1.481, 17.832], [7.324, 0.262, 18.323], [8.902, 0.4, 21.765], [7.084, 9.275, 19.831], [5.404, 1.872, 23.148], [3.744, 6.988, 19.899], [8.903, 1.872, 23.149], [5.402, 7.122, 23.15], [7.151, 5.975, 23.574], [9.342, 3.95, 17.554], [9.788, 2.252, 16.094], [7.334, 1.591, 19.871], [0.154, 0.724, 23.575], [1.904, 1.874, 23.148], [1.994, 4.24, 17.766], [0.358, 7.577, 16.425], [2.066, 8.205, 19.507], [7.152, 4.538, 22.049], [1.638, 9.337, 17.828], [0.154, 4.538, 22.049], [0.845, 3.232, 15.276], [7.362, 4.201, 19.702], [3.584, 6.882, 13.144], [9.038, 8.145, 19.513], [1.906, 5.652, 21.758], [0.101, 5.642, 18.261], [3.649, 8.415, 23.52], [8.902, 3.126, 21.566], [3.796, 5.68, 18.38], [2.175, 4.936, 12.025], [3.3, 6.258, 16.003], [1.96, 2.354, 11.53], [1.919, 6.628, 18.094], [2.144, 3.088, 16.408], [5.802, 6.583, 18.377], [3.811, 2.988, 16.065], [9.927, 2.198, 12.352], [7.068, 1.227, 13.946], [4.666, 0.952, 12.251], [8.305, 8.124, 15.664], [3.795, 8.182, 17.665], [5.328, 3.62, 15.385], [4.376, 6.419, 14.634], [6.665, 8.724, 15.708], [0.192, 9.511, 19.953], [1.387, 1.808, 17.429], [10.238, 0.074, 16.071], [2.963, 9.354, 12.297], [0.205, 7.031, 19.723], [2.314, 7.959, 16.55], [1.549, 9.217, 13.41], [5.715, 2.249, 14.42], [9.914, 8.823, 15.575]]}, "run_times": ["melt and quench of 2 cells with the learned potential PET-MAD, 64 runs (168 atoms): 2,478 to 6,967 s each on 4 vCPUs (AMD EPYC, Intel Xeon).", "r²SCAN relaxation, 127 runs (168 atoms): 91 to 1,007 s each on 16 vCPUs (AMD EPYC, Intel Xeon).", "HSE06 single point, 4 runs (168 atoms): 656 to 1,028 s each on 16 vCPUs (AMD EPYC, Intel Xeon)."]}